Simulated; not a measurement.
{"series": "Core levels after adsorption of the compounds SiX4 on amorphous Si₃N₄ with 4.3 NH₂ and 4.3 NH per nm²", "what_changes": "the ligands", "about": "These values are gathered from the members' own records, and the series may have further members that aren't given here. A pair of members is compared in the methods that have both. The methods disagree on it if two put it in opposite orders, each by more than any stated margin, and it's otherwise too close to tell if one is within that margin. Signs are counted likewise. A percentage is null where the mean size is within the margin. Agreement between methods doesn't show that they're right.", "quantities": [{"quantity": "Si 2p3/2 binding energy from the clean face's vacuum level, in eV", "methods_and_checks": ["Plane-wave PAW DFT in VASP 6.6.1, as the difference of total energies with and without a core hole, corrected on a surface for the hole's periodic images. Each functional takes the same structure, which r²SCAN+rVV10 in our DFT code relaxed, mostly from a learned potential's proposal. Each element's binding energies are tied to one measured line, so the functionals' agreement on their size shows little, and it's their changes between members that test them. The runs have a frozen core, and on our test molecules r²SCAN's 2p shifts of Al, Si, P and S were on average 6 to 7% larger than all-electron PySCF's, by up to 0.6 eV, and some metals' were off by as large a share or more. A small shift whose initial- and final-state parts nearly cancel can be off by a larger one. A member with unlike atoms of an element gives the sort that its note names. Unless the quantity names an element, that atom can be of another element from one member to the next, as the one that binds comes first. Outside metals each face has its own zero, its vacuum level, so a change of binding energy between faces includes that of their potentials, and spectra wouldn't show it as it stands. Members can differ in their site and coverage, and their own records have the known errors."], "members": [{"member": "SiF4", "note": "2p3/2 of Si in SiF4, bonded to 4 F, and to N of the surface; its sort is unchecked against measurements", "r²SCAN": 108.21, "HSE06": 108.29, "PBEsol": 107.87}, {"member": "SiCl4", "note": "2p3/2 of Si in SiCl4, bonded to 4 Cl, and to N of the surface; its own record has a doubt; its sort is unchecked against measurements", "r²SCAN": 106.78, "HSE06": 106.87, "PBEsol": 106.58}], "agreement": {"margin": 0.1, "all methods": {"on_each_member's_sign": {"agree": 2, "disagree": 0}, "on_each_pair's_order": {"agree": 1, "disagree": 0}}, "HSE06 against r²SCAN": {"on_each_member's_sign": {"agree": 2, "disagree": 0}, "on_each_pair's_order": {"agree": 1, "disagree": 0}, "mean_difference": 0.085, "mean_absolute_difference_as_percent_of_the_mean_size": 0.1, "mean_absolute_difference_in_changes_between_members_as_percent_of_their_mean_size": 0.7}, "PBEsol against r²SCAN": {"on_each_member's_sign": {"agree": 2, "disagree": 0}, "on_each_pair's_order": {"agree": 1, "disagree": 0}, "mean_difference": -0.27, "mean_absolute_difference_as_percent_of_the_mean_size": 0.3, "mean_absolute_difference_in_changes_between_members_as_percent_of_their_mean_size": 9.8}}}, {"quantity": "shift of the named atom's line from the free molecule's, in eV", "methods_and_checks": ["Plane-wave PAW DFT in VASP 6.6.1, as the difference of total energies with and without a core hole, corrected on a surface for the hole's periodic images. Each functional takes the same structure, which r²SCAN+rVV10 in our DFT code relaxed, mostly from a learned potential's proposal. Each element's binding energies are tied to one measured line, so the functionals' agreement on their size shows little, and it's their changes between members that test them. The runs have a frozen core, and on our test molecules r²SCAN's 2p shifts of Al, Si, P and S were on average 6 to 7% larger than all-electron PySCF's, by up to 0.6 eV, and some metals' were off by as large a share or more. A small shift whose initial- and final-state parts nearly cancel can be off by a larger one. A member with unlike atoms of an element gives the sort that its note names. Unless the quantity names an element, that atom can be of another element from one member to the next, as the one that binds comes first. Outside metals each face has its own zero, its vacuum level, so a change of binding energy between faces includes that of their potentials, and spectra wouldn't show it as it stands. Members can differ in their site and coverage, and their own records have the known errors."], "members": [{"member": "SiF4", "note": "2p3/2 of Si in SiF4, bonded to 4 F, and to N of the surface; counted from free SiF4's Si bonded to 4 F; its sort is unchecked against measurements", "r²SCAN": -3.66, "HSE06": -3.69, "PBEsol": -3.73}, {"member": "SiCl4", "note": "2p3/2 of Si in SiCl4, bonded to 4 Cl, and to N of the surface; counted from free SiCl4's Si bonded to 4 Cl; its own record has a doubt; its sort is unchecked against measurements", "r²SCAN": -3.41, "HSE06": -3.41, "PBEsol": -3.4}], "agreement": {"margin": 0.1, "all methods": {"on_each_member's_sign": {"agree": 2, "disagree": 0}, "on_each_pair's_order": {"agree": 1, "disagree": 0}}, "HSE06 against r²SCAN": {"on_each_member's_sign": {"agree": 2, "disagree": 0}, "on_each_pair's_order": {"agree": 1, "disagree": 0}, "mean_difference": -0.015, "mean_absolute_difference_as_percent_of_the_mean_size": 0.4, "mean_absolute_difference_in_changes_between_members_as_percent_of_their_mean_size": 12.0}, "PBEsol against r²SCAN": {"on_each_member's_sign": {"agree": 2, "disagree": 0}, "on_each_pair's_order": {"agree": 1, "disagree": 0}, "mean_difference": -0.03, "mean_absolute_difference_as_percent_of_the_mean_size": 1.1, "mean_absolute_difference_in_changes_between_members_as_percent_of_their_mean_size": 32.0}}}, {"quantity": "shift from the substrate's own line, of a surface atom that the species has changed, in eV", "methods_and_checks": ["Plane-wave PAW DFT in VASP 6.6.1, as the difference of total energies with and without a core hole, corrected on a surface for the hole's periodic images. Each functional takes the same structure, which r²SCAN+rVV10 in our DFT code relaxed, mostly from a learned potential's proposal. Each element's binding energies are tied to one measured line, so the functionals' agreement on their size shows little, and it's their changes between members that test them. The runs have a frozen core, and on our test molecules r²SCAN's 2p shifts of Al, Si, P and S were on average 6 to 7% larger than all-electron PySCF's, by up to 0.6 eV, and some metals' were off by as large a share or more. A small shift whose initial- and final-state parts nearly cancel can be off by a larger one. A member with unlike atoms of an element gives the sort that its note names. Unless the quantity names an element, that atom can be of another element from one member to the next, as the one that binds comes first. Outside metals each face has its own zero, its vacuum level, so a change of binding energy between faces includes that of their potentials, and spectra wouldn't show it as it stands. Members can differ in their site and coverage, and their own records have the known errors."], "members": [{"member": "SiF4", "note": "1s of surface N bonded to 2 H and Si, and to Si of the species; its sort is unchecked against measurements", "r²SCAN": 2.68, "HSE06": 2.69, "PBEsol": 2.47}, {"member": "SiCl4", "note": "1s of surface N bonded to H and Si, and to Si of the species; its own record has a doubt; its sort is unchecked against measurements", "r²SCAN": 0.64, "HSE06": 0.62, "PBEsol": 0.58}], "agreement": {"margin": 0.1, "all methods": {"on_each_member's_sign": {"agree": 2, "disagree": 0}, "on_each_pair's_order": {"agree": 1, "disagree": 0}}, "HSE06 against r²SCAN": {"on_each_member's_sign": {"agree": 2, "disagree": 0}, "on_each_pair's_order": {"agree": 1, "disagree": 0}, "mean_difference": -0.005, "mean_absolute_difference_as_percent_of_the_mean_size": 0.9, "mean_absolute_difference_in_changes_between_members_as_percent_of_their_mean_size": 1.5}, "PBEsol against r²SCAN": {"on_each_member's_sign": {"agree": 2, "disagree": 0}, "on_each_pair's_order": {"agree": 1, "disagree": 0}, "mean_difference": -0.135, "mean_absolute_difference_as_percent_of_the_mean_size": 8.1, "mean_absolute_difference_in_changes_between_members_as_percent_of_their_mean_size": 7.4}}}]}